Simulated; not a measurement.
{"formula": "Ti3AuAl2", "space_group": "Cmmm", "property": "electric field gradients and quadrupole couplings", "method": {"name": "r²SCAN", "program": "dft", "known_error": "These runs use the DFT code's usual PAW data, as the ground state did."}, "notes": ["The gradients are for atoms at rest. Vzz is the tensor's principal value of largest size. A coupling is the size of eQVzz/h, for the isotope's tabulated quadrupole moment Q (Stone, IAEA, INDC(NDS)-0833, 2021). A site's number counts its element's sites in the structure's order.", "Spin–orbit coupling is left out, which can move the gradients at and beside Au. In our tests it moved some heavy elements' by next to nothing, and Bi's in Bi₂Se₃ by over half.", "The gradients are those of the magnetic state, whose order, uneven filling of the orbitals or slight distortion can give a site a gradient or an asymmetry that the structure's symmetry forbids. Where it makes a site's atoms differ, the largest is given. An NQR line leaves out the hyperfine field of that order, which would split it.", "The remaining notes are on the crystal's structure and ground state.", "r²SCAN can give a metal moments that are too large, or that the real one lacks, and can choose the wrong order."], "caution": "Some of these results are doubtful; see the notes after them.", "values": {"sites": {"Ti1": {"Vzz_1e21_V_per_m2": -1.12, "asymmetry": 0.85, "isotope": "49Ti", "quadrupole_coupling_size_MHz": 6.67, "highest_NQR_line_MHz": 1.32}, "Ti2": {"Vzz_1e21_V_per_m2": -0.63, "asymmetry": 0.4, "isotope": "49Ti", "quadrupole_coupling_size_MHz": 3.74, "highest_NQR_line_MHz": 0.788}, "Au": {"Vzz_1e21_V_per_m2": -28.1, "asymmetry": 0.08, "Vzz_axis": "along c", "isotope": "197Au", "quadrupole_coupling_size_MHz": 372, "highest_NQR_line_MHz": 186}, "Al": {"Vzz_1e21_V_per_m2": -2.53, "asymmetry": 0.06, "isotope": "27Al", "quadrupole_coupling_size_MHz": 8.95, "highest_NQR_line_MHz": 2.68}}}, "structure": {"cell": {"a": 3.922, "b": 11.832, "c": 4.229}, "sites": [["Ti", "2a", 0, 0, 0], ["Ti", "4i", 0, 0.331, 0], ["Au", "2c", 0.5, 0, 0.5], ["Al", "4j", 0, 0.1622, 0.5]], "relaxed_in": "r²SCAN", "starting_structure": "a calculated one from the Open Quantum Materials Database"}, "ground_state": {"method": "r²SCAN", "program": "dft", "energy_above_hull_meV_per_atom": 0, "magnetic_order": "antiferromagnetic"}, "notes_on_the_results": {"notes": ["By Löwdin's projections in the DFT code, Au's d orbitals hold 9.49 electrons, and dxy + dx²−y² − (dxz + dyz)/2 − dz² is 0.00, with z along the axis of Vzz. These counts move charge from anions to cations, so they compare only between sites with like neighbours, and to about 0.03 electron. A positive imbalance makes Vzz more positive, but uneven p orbitals, which aren't counted, often outweigh it.", "The gradient at Au is less sure than the known error says. Those of linear gold(I) were 11 to 38% too small, and those of square-planar gold(III) up to 1.9 mm/s off, most of all where the measured one is near zero.", "At Ti1, Ti2 and Al, a coarser mesh of k-points may change the gradient by up to a quarter, or by 0.04 × 10²¹ V/m² where it is small.", "Where the asymmetry is near 1, Vzz's sign and axis say little."]}, "run_times": {"this_property": ["r²SCAN single point with electric field gradients (12 atoms, 960 k-points, spin-polarised): 92 s on 16 vCPUs (Intel Xeon).", "r²SCAN single point with electric field gradients on a coarser k-mesh as a check (12 atoms, 432 k-points, spin-polarised): 3.2 min on 4 vCPUs (Intel Xeon).", "r²SCAN single point (12 atoms, 432 k-points, spin-polarised): 23 s on 16 vCPUs (AMD EPYC).", "Together these used 44 vCPU-minutes."]}}